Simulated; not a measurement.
{"formula": "Ca3Rh2Ga3", "space_group": "Pnma", "property": "relaxed structure and formation energy", "method": {"name": "r²SCAN", "program": "dft", "known_error": "On alloys and other crystals with few anions or none in our tests, it missed measured formation enthalpies by 0.05 eV per atom and volumes by 1.5% on average. Its competing phases and elements may have used one too. Put on one zero, their energies agreed within 0.13 meV per atom in nine of ten, but about one magnetic run in fifty ended in another state."}, "notes": ["A learned potential took the relaxation's first steps, and DFT finished it. No distortion of lower symmetry was looked for, except any that an order of spins or orbitals brings, so the crystal may be unstable against one.", "The hull is built from a list of measured and predicted phases of these elements, in the same method. Most of those were relaxed by a learned potential and then loosely by DFT, which in a few left the potential's cell as it was.", "In our tests the cohesive energies of 22 transition metals missed by 0.4 eV per atom on average, and a compound carries its elements' errors in proportion.", "The states at the Fermi level are averaged over about 0.1 eV.", "A label such as Ca1 counts that element's sites, in the structure's order.", "The formation energy is relative to fcc Ca, fcc Rh and α-Ga.", "Our list of phases has no other structure of this formula, so none was compared."], "structure": {"cell": {"a": 8.059, "b": 14.789, "c": 5.835}, "sites": [["Ca", "4c", 0.1994, 0.25, 0.1187], ["Ca", "8d", 0.0475, 0.1085, 0.6162], ["Rh", "8d", 0.1082, 0.5956, 0.8987], ["Ga", "4c", 0.3555, 0.25, 0.5773], ["Ga", "8d", 0.1801, 0.0404, 0.1283]], "relaxed_in": "r²SCAN", "before_relaxation": {"source": "a calculated one from the Materials Project", "space_group": "Pnma", "cell": {"a": 8.076, "b": 14.804, "c": 5.831}, "sites": [["Ca", "4c", 0.1977, 0.25, 0.1174], ["Ca", "8d", 0.0467, 0.1087, 0.6154], ["Rh", "8d", 0.1093, 0.5958, 0.8975], ["Ga", "4c", 0.353, 0.25, 0.5777], ["Ga", "8d", 0.1792, 0.0405, 0.1271]]}}, "values": {"formation_energy_eV_per_atom": -0.695, "energy_above_hull_meV_per_atom": 11, "cohesive_energy_eV_per_atom": 3.9, "band_gap_eV": 0.0, "states_at_fermi_level_per_eV_per_atom": 0.49, "unenhanced_sommerfeld_coefficient_mJ_per_K2_per_mol_of_atoms": 1.16, "density_g_per_cm3": 5.11, "volume_Å3_per_atom": 21.73, "magnetic_order": "none", "dimensions_of_bonding": 3, "is_polar": false, "nearest_neighbours_Å": {"Rh–Ga": 2.46, "Ca–Ga": 2.96, "Ca–Rh": 3.06}, "neighbours": {"Ca1": "5 Ga at 2.96 to 3.40 Å, 4 Rh (2 at 3.21 and 2 at 3.37 Å) and 6 Ca (2 at 3.76, 2 at 3.78 and 2 at 3.80 Å)", "Ca2": "4 Rh at 3.06 to 3.47 Å, 7 Ga at 3.11 to 3.44 Å and 4 Ca at 3.57 to 3.80 Å", "Rh": "4 Ga at 2.46 to 2.53 Å and 6 Ca at 3.06 to 3.47 Å", "Ga1": "2 Rh at 2.53 Å (129° apart) and 7 Ca at 2.96 to 3.40 Å", "Ga2": "3 Rh (1 at 2.46, 1 at 2.47 and 1 at 2.48 Å), 6 Ca at 3.10 to 3.44 Å and 2 Ga at 3.35 Å"}, "shortest_distances_of_other_pairs_Å": {"Rh–Rh": 3.53}, "lowest_mixture_of_other_formulas": [{"formula": "CaRhGa", "space_group": "P4/nmm", "share_of_atoms": 0.708, "formation_energy_eV_per_atom": -0.764, "structure_is_from": "Alexandria"}, {"formula": "Ca8Ga7", "space_group": "P2_13", "share_of_atoms": 0.208, "formation_energy_eV_per_atom": -0.519, "structure_is_by_analogy": true}, {"formula": "Ca2RhGa3", "space_group": "P6_3/mmc", "share_of_atoms": 0.083, "formation_energy_eV_per_atom": -0.681, "structure_is_from": "Alexandria"}], "energy_above_that_mixture_meV_per_atom": 11}, "notes_on_the_results": {"notes": ["The relaxed crystal is itself among the listed phases, one from the Materials Project, and the Materials Project or the COD lists a sample in its space group.", "No lower state came from starting with parallel or opposed spins."]}, "run_times": {"relaxation_and_ground_state": ["The learned potential PET-MAD, first guess at the structure, which DFT may not use (32 atoms): 19 s on 4 vCPUs (Intel Xeon).", "r²SCAN single point, 12 runs: from 15 s (32 atoms, 48 k-points, light settings) to 1.7 min (64 atoms, 32 k-points, spin-polarised, light settings) on 16 vCPUs (AMD EPYC), summing to 8.5 min.", "r²SCAN relaxation (32 atoms, 60 k-points, 4 steps): 35 s on 16 vCPUs (AMD EPYC).", "r²SCAN single point with band energies (32 atoms, 72 k-points, bands at 84 k-points): 3.1 min on 16 vCPUs (Intel Xeon).", "Together these used 3.3 vCPU-hours."]}}